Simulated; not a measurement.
{"formula": "MgPd2Bi", "space_group": "P4/mmm", "property": "Bader charges", "method": {"name": "r²SCAN, with Bader's analysis of the density", "program": "our DFT code", "known_error": "In our tests on over 100 crystals, our DFT code's and VASP's mean charges of an element differed by 0.01 e in the median, and by about 0.3 e at most, in perchlorates, where our DFT code's match a calculation with all the electrons."}, "notes": ["A Bader charge is not an oxidation state: in a salt it's usually smaller, and in an alloy it also counts how the atoms share the space.", "Our own script averages the atoms' charges, and gives any maximum of the density on a bond between two like atoms of a non-metal or metalloid to those atoms.", "Electrons between the atoms, as in an electride, count as an atom's unless the density has a maximum there.", "The values leave out spin–orbit coupling."], "caution": "The crystal's structure or ground state is in some doubt; see the notes after the results.", "structure": {"cell": {"a": 3.328, "c": 6.666}, "sites": [["Mg", "1a", 0, 0, 0], ["Pd", "2h", 0.5, 0.5, 0.2198], ["Bi", "1b", 0, 0, 0.5]], "relaxed_in": "r²SCAN", "starting_structure": "a calculated one from the Alexandria database"}, "values": {"mean_charges_e": {"Mg": 1.59, "Pd": -0.94, "Bi": 0.29}, "mean_basin_volumes_Å3": {"Mg": 5.8, "Pd": 22.7, "Bi": 22.7}}, "ground_state": {"method": "r²SCAN", "program": "our DFT code", "energy_above_hull_meV_per_atom": 81, "magnetic_order": "none"}, "notes_on_the_results": {"notes": ["The remaining notes are on the crystal's structure and ground state.", "Another structure of this formula, one built by analogy in space group Fm-3m, lies 24 meV per atom below the crystal."]}, "run_times": {"this_property": ["Our DFT code, r²SCAN single point with Bader charges (4 atoms, 2,744 k-points): 18 s on 4 vCPUs (Intel Xeon)."]}}